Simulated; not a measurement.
{"formula": "YbMnCoGe2", "space_group": "I-4m2", "property": "magnetic ground state among collinear orders", "method": {"name": "r²SCAN", "program": "dft", "known_error": "On metals of V to Ni other than oxides and halides in our tests, it told rightly whether a magnet has a net moment or is an antiferromagnet in 82 of 96, made strong magnets' net moments 14% too large on average, and gave moments to 13 of 22 that have no magnetic order. Its competing phases and elements may have used any of our builds. Put on one zero, their energies agreed within 0.13 meV per atom in nine of ten, but about one magnetic run in fifty ended in another state."}, "notes": ["The moments are spins alone, and a site's is that within a sphere whose radius is about 0.4 of its atom's shortest bond.", "The values with spin–orbit coupling rest on a further run, with no atom moved and the spins started along c. All the others leave it out.", "The polarisation is averaged over about 0.1 eV.", "Moments that are too large can reverse the polarisation's sign, as they do in iron.", "r²SCAN binds trivalent Yb too weakly, by about 0.6 eV for each Yb atom beyond its usual error, and divalent YbCl₂ by 0.4, in our tests against measurement. It also puts Yb's filled 4f levels too high, which narrows the gap of a compound of divalent Yb or closes it. r²SCAN puts the magnetic metals Cr, Fe and Co too low in energy beside many of their compounds, so one that has been made can seem unstable, most of all where that element is among its competing phases.", "In our tests r²SCAN made most magnetic metals' net moments too large, a few by over half. A weak moment can be several times too large, and even a large one may not be real."], "caution": "Some of these results are doubtful; see the notes after them.", "values": {"magnetic_order": "ferrimagnetic", "kind_of_order_is_decided_in_this_method": true, "net_moment_μB_per_formula_unit": 2.3, "magnetisation_T": 0.32, "site_moments_μB": {"Yb": -0.14, "Mn": 3.29, "Co": -0.95, "Ge": -0.05}, "spin_polarisation_at_fermi_level_percent": 45, "with_spin_orbit": {"sizes_of_spin_moments_μB": {"Mn": 3.29, "Co": 0.93}, "net_spin_moment_μB_per_formula_unit": 2.41}, "without_it_on_the_same_k_points": {"sizes_of_spin_moments_μB": {"Mn": 3.3, "Co": 0.95}, "net_spin_moment_μB_per_formula_unit": 2.31}, "list_of_orders": [{"order": "parallel spins on Mn with Co opposed", "energy_meV_per_magnetic_atom": 0}, {"order": "spins opposed in all of the Co–Mn pairs at 2.83 Å, none of the Mn–Mn pairs at 4.00 Å and none of the Co–Mn pairs at 5.23 Å", "energy_meV_per_magnetic_atom": 26}, {"order": "spins opposed in half of the Co–Mn pairs at 2.83 Å, half of the Mn–Mn pairs at 4.00 Å and none of the Co–Mn pairs at 5.23 Å", "energy_meV_per_magnetic_atom": 51}]}, "structure": {"cell": {"a": 3.999, "c": 10.463}, "sites": [["Yb", "2a", 0, 0, 0], ["Mn", "2c", 0, 0.5, 0.25], ["Co", "2d", 0, 0.5, 0.75], ["Ge", "4e", 0, 0, 0.3789]], "relaxed_in": "r²SCAN", "starting_structure": "a calculated one from the Open Quantum Materials Database"}, "ground_state": {"method": "r²SCAN", "program": "dft", "energy_above_hull_meV_per_atom": 24}, "notes_on_the_results": {"notes": ["By their coarse meshes of k-points, the list's energies can be several meV off.", "Spins are opposed in all of the Co–Mn pairs at 2.83 Å and in none of the Co–Co pairs at 4.00 Å.", "This is the lowest state found from ten collinear starts. The list's distances and energies, per Mn or Co atom, are from rougher runs with fewer k-points, on the structure relaxed from parallel spins. With the two compared states relaxed and with the full k-points, the best other state whose large spins aren't parallel lies 22 meV per Mn or Co atom higher. The list leaves out further states, from +55 up.", "Spin–orbit coupling takes the ground state's density of states at the Fermi level from 0.67 to 1.29 per eV per atom. So large a change may come from a sharp peak, and is then unreliable."]}}